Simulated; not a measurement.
{"formula": "Pd2TiIn", "space_group": "Fm-3m", "property": "relaxed structure and ground state", "method": {"name": "revPBE+D3", "program": "dft", "in_general": "The crystal is relaxed with density functional theory in a plane-wave PAW code, using revPBE+D3, with spin. That is revPBE, a GGA functional, with the D3(BJ) correction for dispersion forces. DFT starts from a learned potential's guess (PET-MAD or PET-OMat) where that lies near the starting structure, and from the starting structure too where the guess goes far. A few collinear magnetic orders are tried wherever a moment survives, and the relaxation keeps the starting symmetry unless such an order lowers it. All this is at 0 K, for perfectly ordered crystals, without zero-point energy, spin–orbit coupling or a Hubbard U."}, "structure": {"cell": {"a": 6.332}, "sites": [["Pd", "8c", 0.25, 0.25, 0.25], ["Ti", "4a", 0, 0, 0], ["In", "4b", 0.5, 0.5, 0.5]], "relaxed_in": "revPBE+D3", "starting_structure": "a calculated one from the Materials Cloud three-dimensional crystals database, as copied in the data set Massive Atomic Diversity", "before_relaxation": {"space_group": "Fm-3m", "cell": {"a": 6.359}, "sites": [["Pd", "8c", 0.25, 0.25, 0.25], ["Ti", "4a", 0, 0, 0], ["In", "4b", 0.5, 0.5, 0.5]]}}, "values": {"volume_Å3_per_atom": 15.87, "density_g_per_cm3": 9.82, "formation_energy_eV_per_atom": -0.593, "band_gap_eV": 0.0, "magnetic_order": "none"}, "notes_on_the_results": {"notes": ["Relaxed Pd₂TiIn: space group Fm-3m, 4 atoms in the primitive cell, 15.87 Å³ per atom, 9.82 g/cm³", "Neighbours: Pd has 4 Ti at 2.74 Å, 4 In at 2.74 Å and 6 Pd at 3.17 Å. Ti has 8 Pd at 2.74 Å and 6 In at 3.17 Å. In has 8 Pd at 2.74 Å and 6 Ti at 3.17 Å.", "Formation energy: −0.593 eV per atom, from fcc Pd (space group Fm-3m), ω-Ti (space group P6/mmm; revPBE+D3 puts this form 19 meV per atom lower than hcp Ti) and fcc In (space group Fm-3m, not its usual form).", "Magnetism: no moments. No lower state came from starting with parallel or opposed spins. The first, coarse run had moments, which died in the relaxation.", "Band gap (revPBE+D3): none, so it is a metal. The density of states at the Fermi level, averaged over about 0.1 eV, is 0.87 per eV per atom."]}, "run_times": {"this_calculation": ["revPBE+D3 single point, 12 runs: from 3 s (4 atoms, 8×8×8 k-mesh, light settings) to 13 s (8 atoms, 256 k-points, spin-polarised, light settings) on 4 vCPUs, summing to 87 s.", "revPBE+D3 relaxation, 3 runs (4 atoms): from 9 s (8×8×8 k-mesh, spin-polarised, 5 steps) to 13 s (15×15×15 k-mesh, 3 steps) on 4 vCPUs, summing to 33 s.", "revPBE+D3 single point with band energies (4 atoms, 9×9×9 k-mesh, bands at 132 k-points): 5 s on 4 vCPUs (AMD EPYC).", "s-dftd3, D3 dispersion energies at several volumes (4 atoms): 1 s on 4 vCPUs (AMD EPYC).", "Together these used 8.4 vCPU-minutes."]}}